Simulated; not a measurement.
{"material": "CuAu(101) on YPO₄(100) (zircon structure)", "family": "metal films on oxides and halides", "design": {"metal": "CuAu(101)", "substrate": "YPO4(100)"}, "interface": "CuAu(101) on YPO₄(100) (zircon structure)", "metal_structure": "L1₀", "model": "A clean film on a clean face, at 0 K. It is strained to a common cell with at least six of its atoms to a layer, and never to a smaller one or a multiple of that, even where the two lattices match, so it usually meets the face at many different sites. The work of adhesion is the work to part them, or twice the metal's surface energy if that is less. The contact angle follows from it by the Young–Dupré equation.", "method": "r²SCAN+rVV10 with PAW at 450 eV, in the DFT code. The learned potential PET-MAD searched for the face's reconstruction and the film's placing, and DFT relaxed the lowest that it found, with the ceramic's lower half held and the film's outer layers rigid. There is no dipole correction. Each material's crystal and surface energy, and an insulator's band edges, were calculated once beforehand, and aren't among this design's timed runs.", "check_against_measurements": {"summary": "The work of adhesion was compared with published wetting, mostly read at second hand (Harding 1970, Ogino 1973, Li 1992, Gladkikh 2015, and others). Nearly all is of liquid drops, whose works were divided by 0.78, the median ratio of the liquids' measured tensions to the calculated surface energies. On 46 pairs, changes were 0.73 J/m² off, against 0.84 for predicting none, but changes of substrate alone were no better than predicting none, and Fe, Co and Ni on silica came out about 1 J/m² too low. So the least change is supported only for a change of metal. A single contact angle, fitted to all pairs, does better, at 0.60. Pairs that reacted in the laboratory were left out, though some are allowed here, such as Ti on MgO. The angle was not scored, and the height and the barrier are unchecked. Three pairs that were found later, on Y₂O₃ and BaTiO₃, were missed by 0.4 to 0.6 J/m², and leave those figures nearly as they are. Only 16 of the listed crystals were compared, so the rest are unchecked, as are films of Sb, Bi and compounds.", "properties": {"work of adhesion": {"bar": "missed, with an error in a change of 0.73 J/m² where at most 0.45 was allowed, and 73% of signs right where 80% were needed", "least_change_taken_as_resolved": "0.8 J/m²"}}, "failed": {"a work of adhesion's change between two substrates": "an error in a change of 0.68 J/m², against a bar of 0.45 and 0.60 for predicting no change"}}, "known_limit": "The work to part is the strained film's, while the metal's surface energy is the unstrained one. The contact angle, the cap on the work of adhesion and any interface energy therefore mix the two, and may be biased where the strain changes the film's area by over 5%, as it does in this cell. The size of that bias wasn't calculated.", "warnings": ["The film is perfectly ordered, and none of its elements is let gather at a face. Its contact angle is only formal."], "work_of_adhesion_J_per_m2": 0.69, "work_to_part_J_per_m2": 0.69, "work_to_part_before_sides_relax_J_per_m2": 0.85, "work_to_part_by_PET_MAD_J_per_m2": 0.39, "given_back_as_sides_relax_J_per_m2": {"film": 0.05, "ceramic": 0.11}, "contact_angle_degrees": 120, "metal_surface_energy_J_per_m2": 1.41, "ceramic_surface_energy_mean_of_both_faces_J_per_m2": 0.93, "first_layer_above_highest_ceramic_atom_angstrom": 2.07, "first_layer_to_nearest_ceramic_atom": {"Au–O": {"least_angstrom": 2.61, "mean_angstrom": 2.9, "film_atoms": 6, "film_atoms_near_the_least": 4, "near_means_within_angstrom": 0.35}, "Au–P": {"least_angstrom": 3.46, "mean_angstrom": 3.83, "film_atoms": 6, "film_atoms_near_the_least": 3, "near_means_within_angstrom": 0.35}, "Au–Y": {"least_angstrom": 3.41, "mean_angstrom": 3.76, "film_atoms": 6, "film_atoms_near_the_least": 3, "near_means_within_angstrom": 0.35}, "Cu–O": {"least_angstrom": 2.03, "mean_angstrom": 2.8, "film_atoms": 6, "film_atoms_near_the_least": 3, "near_means_within_angstrom": 0.35}, "Cu–P": {"least_angstrom": 3.29, "mean_angstrom": 3.7, "film_atoms": 6, "film_atoms_near_the_least": 3, "near_means_within_angstrom": 0.35}, "Cu–Y": {"least_angstrom": 3.33, "mean_angstrom": 3.69, "film_atoms": 6, "film_atoms_near_the_least": 3, "near_means_within_angstrom": 0.35}}, "in_the_top_angstrom_of_a_cell_of_the_bare_face": "2 O", "area_angstrom2": 82.8, "film_principal_strains": [0.0577, 0.0106], "angle_as_laid_between_film_shortest_in_plane_bond_and_face_shortest_repeat_degrees": 56.7, "k_mesh": [4, 2, 1], "electron_barrier_with_HSE06_edges_eV": 3.7, "ceramic_HSE06_gap_on_its_mesh_eV": 7.91, "barrier_range_over_the_middle_atoms_eV": 0.24, "barrier_definition": "The bulk's HSE06 conduction edge, lined up on the electrostatic potential at the slab's middle atoms, less the slab's r²SCAN+rVV10 Fermi level. The range is the span of those atoms' line-ups. That span is between single sites of a thin, relaxed slab, and isn't the mean's error. In 173 test designs the innermost atoms alone moved the mean by at most about 0.25 eV.", "bulk_HSE06_and_r2SCAN_edges_seconds_on_16_CPUs": 46, "crystals": ["YPO₄ is indexed in I41/amd, with a = 6.876 Å, c = 6.019 Å, as DFT relaxed it. It started from the Crystallography Open Database's entry 1530427, which PET-MAD relaxed first.", "CuAu is indexed in P4/mmm, with a = 2.845 Å, c = 3.533 Å, as DFT relaxed it. It started from the Crystallography Open Database's entry 9004223, which PET-MAD relaxed first."], "structure_relaxed_by_PET_MAD": {"cell_angstrom": [[6.019, 0.0, 0.0], [0.0, 13.753, 0.0], [0.0, 0.0, 28.902]], "elements": ["O", "O", "O", "O", "P", "P", "O", "O", "O", "O", "O", "O", "Y", "Y", "Y", "Y", "P", "P", "O", "O", "O", "O", "O", "O", "O", "O", "O", "O", "P", "P", "O", "O", "O", "O", "O", "O", "Y", "Y", "Y", "Y", "P", "P", "O", "O", "O", "O", "O", "O", "O", "O", "O", "O", "P", "P", "O", "O", "O", "O", "O", "O", "Y", "Y", "Y", "Y", "P", "P", "O", "O", "O", "O", "O", "O", "Cu", "Cu", "Cu", "Cu", "Cu", "Cu", "Au", "Au", "Au", "Au", "Au", "Au", "Cu", "Cu", "Cu", "Cu", "Cu", "Cu", "Au", "Au", "Au", "Au", "Au", "Au", "Cu", "Cu", "Cu", "Cu", "Cu", "Cu", "Au", "Au", "Au", "Au", "Au", "Au", "Cu", "Cu", "Cu", "Cu", "Cu", "Cu", "Au", "Au", "Au", "Au", "Au", "Au"], "positions_angstrom": [[3.521, 3.437, 5.5], [3.521, 10.314, 5.5], [4.0, -0.0, 5.5], [4.0, 6.876, 5.5], [4.531, 3.439, 6.621], [4.531, 10.315, 6.621], [1.987, 1.187, 6.608], [1.987, 8.064, 6.608], [5.536, 2.251, 6.607], [5.536, 9.127, 6.607], [5.535, 4.627, 6.606], [5.535, 11.503, 6.606], [1.598, 3.438, 6.745], [1.598, 10.315, 6.745], [5.924, 0.0, 6.743], [5.924, 6.877, 6.743], [2.992, 13.752, 6.622], [2.992, 6.876, 6.622], [1.987, 5.688, 6.609], [1.987, 12.565, 6.609], [3.885, 0.0, 7.91], [3.885, 6.876, 7.91], [3.639, 3.438, 7.911], [3.639, 10.314, 7.911], [0.538, 13.752, 8.936], [0.538, 6.876, 8.936], [0.966, 3.439, 8.935], [0.966, 10.316, 8.935], [1.505, 0.0, 10.14], [1.505, 6.876, 10.14], [5.06, 4.644, 10.14], [5.06, 11.52, 10.14], [2.463, 5.671, 10.14], [2.463, 12.547, 10.14], [2.463, 1.206, 10.14], [2.463, 8.082, 10.14], [4.514, 0.0, 10.14], [4.514, 6.876, 10.14], [3.009, 3.438, 10.14], [3.009, 10.315, 10.14], [0.0, 3.438, 10.14], [0.0, 10.315, 10.14], [5.06, 2.233, 10.14], [5.06, 9.109, 10.14], [0.958, 3.45, 11.364], [0.958, 10.303, 11.363], [0.543, 13.753, 11.354], [0.549, 6.877, 11.367], [3.595, 3.46, 12.403], [3.595, 10.288, 12.403], [3.924, 13.755, 12.336], [3.937, 6.876, 12.414], [4.551, 3.398, 13.613], [4.549, 10.351, 13.614], [1.997, 1.192, 13.572], [2.004, 8.075, 13.629], [5.552, 2.229, 13.561], [5.5, 9.131, 13.684], [5.497, 4.621, 13.684], [5.548, 11.522, 13.56], [1.559, 3.422, 13.585], [1.559, 10.328, 13.58], [5.969, 13.75, 13.551], [5.966, 6.876, 13.598], [2.979, 13.752, 13.559], [2.974, 6.874, 13.62], [2.002, 5.676, 13.629], [2.001, 12.555, 13.566], [3.952, 0.003, 14.722], [3.941, 6.872, 14.81], [3.589, 3.263, 14.798], [3.589, 10.483, 14.801], [6.745, 11.451, 16.897], [6.706, 6.892, 16.905], [6.739, 16.087, 16.907], [3.694, 11.363, 16.79], [3.687, 6.886, 16.833], [3.682, 16.177, 16.801], [5.327, 13.719, 16.938], [5.276, 9.114, 16.934], [5.279, 18.359, 16.94], [8.21, 13.724, 16.934], [8.122, 9.107, 16.904], [8.114, 18.384, 16.898], [6.737, 13.519, 19.069], [6.72, 8.944, 19.081], [6.726, 18.085, 19.078], [3.725, 13.51, 19.027], [3.704, 8.932, 19.008], [3.697, 18.101, 19.005], [5.193, 11.229, 19.014], [5.193, 6.638, 19.044], [5.186, 15.805, 19.009], [8.258, 11.218, 19.027], [8.252, 6.64, 19.04], [8.263, 15.799, 19.022], [6.725, 10.881, 21.186], [6.725, 6.297, 21.186], [6.725, 15.466, 21.186], [3.716, 10.881, 21.186], [3.716, 6.297, 21.186], [3.716, 15.466, 21.186], [5.221, 13.174, 21.186], [5.221, 8.589, 21.186], [5.221, 17.758, 21.186], [8.23, 13.174, 21.186], [8.23, 8.589, 21.186], [8.23, 17.758, 21.186], [6.725, 12.685, 23.402], [6.725, 8.101, 23.402], [6.725, 17.269, 23.402], [3.716, 12.685, 23.402], [3.716, 8.101, 23.402], [3.716, 17.269, 23.402], [5.221, 10.393, 23.402], [5.221, 5.809, 23.402], [5.221, 14.977, 23.402], [8.23, 10.393, 23.402], [8.23, 5.809, 23.402], [8.23, 14.977, 23.402]]}, "structure_relaxed_by_DFT": {"cell_angstrom": [[6.019, 0.0, 0.0], [0.0, 13.753, 0.0], [0.0, 0.0, 28.902]], "elements": ["O", "O", "O", "O", "P", "P", "O", "O", "O", "O", "O", "O", "Y", "Y", "Y", "Y", "P", "P", "O", "O", "O", "O", "O", "O", "O", "O", "O", "O", "P", "P", "O", "O", "O", "O", "O", "O", "Y", "Y", "Y", "Y", "P", "P", "O", "O", "O", "O", "O", "O", "O", "O", "O", "O", "P", "P", "O", "O", "O", "O", "O", "O", "Y", "Y", "Y", "Y", "P", "P", "O", "O", "O", "O", "O", "O", "Cu", "Cu", "Cu", "Cu", "Cu", "Cu", "Au", "Au", "Au", "Au", "Au", "Au", "Cu", "Cu", "Cu", "Cu", "Cu", "Cu", "Au", "Au", "Au", "Au", "Au", "Au", "Cu", "Cu", "Cu", "Cu", "Cu", "Cu", "Au", "Au", "Au", "Au", "Au", "Au", "Cu", "Cu", "Cu", "Cu", "Cu", "Cu", "Au", "Au", "Au", "Au", "Au", "Au"], "positions_angstrom": [[3.521, 3.437, 5.5], [3.521, 10.314, 5.5], [4.0, -0.0, 5.5], [4.0, 6.876, 5.5], [4.531, 3.439, 6.621], [4.531, 10.315, 6.621], [1.987, 1.187, 6.608], [1.987, 8.064, 6.608], [5.536, 2.251, 6.607], [5.536, 9.127, 6.607], [5.535, 4.627, 6.606], [5.535, 11.503, 6.606], [1.598, 3.438, 6.745], [1.598, 10.315, 6.745], [5.924, 0.0, 6.743], [5.924, 6.877, 6.743], [2.992, 13.752, 6.622], [2.992, 6.876, 6.622], [1.987, 5.688, 6.609], [1.987, 12.565, 6.609], [3.885, 0.0, 7.91], [3.885, 6.876, 7.91], [3.639, 3.438, 7.911], [3.639, 10.314, 7.911], [0.538, 13.752, 8.936], [0.538, 6.876, 8.936], [0.966, 3.439, 8.935], [0.966, 10.316, 8.935], [1.505, 0.0, 10.14], [1.505, 6.876, 10.14], [5.06, 4.644, 10.14], [5.06, 11.52, 10.14], [2.463, 5.671, 10.14], [2.463, 12.547, 10.14], [2.463, 1.206, 10.14], [2.463, 8.082, 10.14], [4.514, 0.0, 10.14], [4.514, 6.876, 10.14], [3.009, 3.438, 10.14], [3.009, 10.315, 10.14], [0.0, 3.438, 10.14], [0.0, 10.315, 10.14], [5.06, 2.233, 10.14], [5.06, 9.109, 10.14], [0.964, 3.45, 11.348], [0.964, 10.303, 11.349], [0.537, 13.752, 11.341], [0.541, 6.877, 11.352], [3.587, 3.457, 12.372], [3.587, 10.298, 12.37], [3.935, 13.756, 12.31], [3.938, 6.876, 12.376], [4.548, 3.398, 13.582], [4.547, 10.357, 13.58], [1.998, 1.197, 13.531], [2.0, 8.079, 13.582], [5.556, 2.232, 13.533], [5.489, 9.132, 13.636], [5.488, 4.624, 13.638], [5.554, 11.524, 13.531], [1.56, 3.43, 13.595], [1.561, 10.327, 13.591], [5.971, 13.753, 13.567], [5.954, 6.879, 13.602], [2.981, 13.757, 13.528], [2.968, 6.878, 13.58], [1.997, 5.678, 13.587], [2.004, 12.559, 13.529], [3.951, 0.01, 14.695], [3.93, 6.876, 14.77], [3.587, 3.259, 14.765], [3.587, 10.493, 14.765], [6.735, 11.462, 16.818], [6.726, 6.898, 16.837], [6.728, 16.078, 16.828], [3.704, 11.366, 16.737], [3.689, 6.896, 16.786], [3.701, 16.191, 16.753], [5.318, 13.724, 16.916], [5.299, 9.121, 16.905], [5.301, 18.373, 16.904], [8.173, 13.731, 16.892], [8.119, 9.129, 16.886], [8.109, 18.375, 16.877], [6.733, 13.594, 19.04], [6.721, 9.02, 19.056], [6.724, 18.158, 19.049], [3.713, 13.57, 18.973], [3.705, 8.992, 18.958], [3.701, 18.157, 18.951], [5.187, 11.281, 18.932], [5.191, 6.687, 18.962], [5.182, 15.853, 18.932], [8.255, 11.274, 18.944], [8.251, 6.685, 18.961], [8.259, 15.846, 18.94], [6.721, 10.846, 21.093], [6.721, 6.262, 21.093], [6.721, 15.431, 21.093], [3.712, 10.846, 21.093], [3.712, 6.262, 21.093], [3.712, 15.431, 21.093], [5.217, 13.138, 21.094], [5.217, 8.554, 21.094], [5.217, 17.723, 21.094], [8.226, 13.138, 21.094], [8.226, 8.554, 21.094], [8.226, 17.723, 21.094], [6.721, 12.65, 23.309], [6.721, 8.066, 23.309], [6.721, 17.234, 23.309], [3.712, 12.65, 23.309], [3.712, 8.066, 23.309], [3.712, 17.234, 23.309], [5.217, 10.358, 23.31], [5.217, 5.774, 23.31], [5.217, 14.942, 23.31], [8.226, 10.358, 23.31], [8.226, 5.774, 23.31], [8.226, 14.942, 23.31]]}, "run_times": ["search of a film's placings with PET-MAD (120 atoms): 104 s on 16 vCPUs (AMD EPYC).", "r²SCAN+rVV10 relaxation of a slab, 5 runs (48 to 120 atoms): 51 to 280 s each on 16 vCPUs (AMD EPYC).", "r²SCAN+rVV10 levels of a slab (120 atoms): 107 s on 16 vCPUs (Intel Xeon)."]}